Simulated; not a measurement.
{"formula": "Hf3Te4", "space_group": "P6_3/m", "property": "orbital make-up of the electronic states", "method": {"name": "r²SCAN+rVV10, with Löwdin's projections of the states", "program": "our DFT code", "known_error": "In our tests on 61 crystals, our DFT code and VASP agreed within 0.05 eV on a centre and 1 point on a share nine times in ten, but another choice of orbitals often changes a share by 10 to 60% of itself, and typically moves a centre by 0.1 eV, or by 0.3 for an early metal's d and 0.7 for a metal's p."}, "notes": ["Our DFT code projects the states on free atoms' orbitals, made orthogonal by Löwdin's method, and our own script averages over energy, so counts and shares are approximate.", "A shell's centre is the mean energy of the middle 80% of its filled states, over all its element's atoms, and its marks are the means around their 10% and 90% points. Its count includes its share of the bonds, so a formally empty shell has one too.", "Energies are from the Fermi level, and states are counted down to −17 eV. A shell may have gaps between its marks, so its centre is a mean and needn't be a level. Weight in a distant band can pull a mark far out, and the centre too.", "Densities of states are of both spins, and are converged to about 5%, except beside narrow peaks and in dips. Those at the Fermi level are averaged over about 0.1 eV, so beside a steep edge they take in its tail.", "The rest of the states lies in shells that aren't named, such as most elements' outer s, or in no orbital, as between the atoms. Most metals' empty p shells aren't projected on, so their neighbours' counts and shares take in part of that weight.", "These states are calculated without spin–orbit coupling, which would split Hf 5d and Te 5p."], "values": {"filled_shells": {"Hf 5d": {"electrons_per_atom": 3.2, "centre_eV": -2.89, "lower_mark_eV": null, "upper_mark_eV": -0.5}, "Te 5s": {"electrons_per_atom": 1.7, "centre_eV": -12.23, "lower_mark_eV": -13.4, "upper_mark_eV": -9.6}, "Te 5p": {"electrons_per_atom": 4.3, "centre_eV": -3.91, "lower_mark_eV": -6.0, "upper_mark_eV": -2.3}}, "states_at_the_fermi_level_per_eV_per_atom": 0.33, "mean_states_per_eV_per_atom_in_ranges_from_the_fermi_level": {"−1.5 to 0 eV": 0.38, "−0.3 to 0 eV": 0.28, "0 to 0.3 eV": 0.5, "0 to 1.5 eV": 0.51}, "shares_at_the_fermi_level_percent": {"Hf 5d": 81, "Te 5p": 13, "Te 5s": 1, "the rest": 5}, "states_at_the_fermi_level_per_eV_per_atom_of_its_element": {"Hf 5d": 0.63, "Te 5s": 0.007, "Te 5p": 0.079}}, "structure": {"cell": {"a": 10.884, "c": 3.923}, "sites": [["Hf", "6h", 0.4911, 0.1234, 0.25], ["Te", "2c", "1/3", "2/3", 0.25], ["Te", "6h", 0.3406, 0.2869, 0.25]], "relaxed_in": "r²SCAN+rVV10", "starting_structure": "a calculated one from the Open Quantum Materials Database"}, "ground_state": {"method": "r²SCAN+rVV10", "program": "our DFT code", "energy_above_hull_meV_per_atom": 15, "magnetic_order": "none"}, "notes_on_the_results": {"notes": ["Part of Hf 5d lies far down, among the s bands, which pull its lower mark down to −8.5 eV, so that isn't given as a value.", "Within 1.5 eV of the Fermi level the density of states, per eV and atom and averaged over about 0.1 eV, is highest (0.97) at the upper end of that range. Within 1.5 eV of the Fermi level it is lowest (0.072) at −1.40 eV.", "The remaining notes are on the crystal's structure and ground state.", "An estimate puts this formula's other structure higher. It rests on a stored DFT result in VASP's r²SCAN+rVV10, shifted by a fit to the scale of our DFT code's r²SCAN+rVV10. Only the shift depends on a structure that a learned potential relaxed."]}, "run_times": {"this_property": ["Our DFT code, r²SCAN+rVV10 single point with density of states (14 atoms, 144 k-points, 833-point k-mesh for the density of states): 40 s on 16 vCPUs (AMD EPYC)."]}}